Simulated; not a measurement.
{"formula": "La4RhIr2", "space_group": "C2/m", "property": "optical response and colour of a metal", "method": {"name": "r²SCAN", "program": "dft", "known_error": "In our tests on 21 metals, its reflectance near 633 nm missed the measured one by 4 percentage points in the median, but by 19 to 28 in copper, TiN and AuAl₂, and in an earlier test by 38 in VN."}, "notes": ["The spectrum is that of independent particles, without local fields or spin–orbit coupling. The free electrons' damping isn't calculated, but taken as 0.1 eV. The transitions between bands are smeared by 0.1 eV, and their lifetimes, which would smooth peaks and dips, are left out.", "A reflectance is a flat surface's at normal incidence, and the colour is that of its mirror reflection in daylight. They and ε are means over polarisations. The film is free-standing and has that mean ε, and the sunlight is AM1.5G. The sphere is far smaller than the wavelength, and a value for a range is a mean over photon energy. The dip is the lowest clear local minimum from 390 to 750 nm, and its place is only rough.", "r²SCAN misplaces the f levels of La, so the transitions from or to them are unreliable.", "The lowest plasmon is taken as the first energy at which ε₁ rises through zero with an ε₂ under 2, or under 5 if that zero is sharp. The strongest peak of energy loss can lie far higher. Over 8 eV ε₁ often grazes zero, so the plasmon can be many eV wide, and another zero could have counted. Its energy hasn't been tested against measurement."], "values": {"unscreened_plasma_energy_of_free_electrons_eV": 3.47, "least_unscreened_plasma_energy_over_polarisations_eV": 3.28, "polarisation_of_plasmon_and_onset": "none, as they are those of the mean ε", "lowest_plasmon_eV": 11.02, "interband_onset_eV": null, "reflectance_percent": {"450 nm": 44, "550 nm": 44, "633 nm": 46, "650 nm": 46}, "permittivity_at_633_nm": {"ε1": 4.4, "ε2": 16}, "dip_in_reflectance": {"wavelength_nm": 480, "reflectance_percent": 42}, "interband_ε2": {"0.5 eV": 26, "0.75 eV": 21, "1 eV": 23, "1.25 eV": 24, "1.5 eV": 18, "2 eV": 15, "3 eV": 16, "5 eV": 7.9}, "colour_CIELAB": {"L*": 72, "a*": 1, "b*": 0, "C*": 1}, "sunlight_absorbed_by_an_opaque_piece_percent": 50, "daylight_through_a_10_nm_film_percent": 30, "width_of_hyperbolic_range_eV": 0.0, "absorption_of_a_small_sphere_in_water_um2_per_um3": {"400 to 700 nm": 13, "700 to 1350 nm": 6.4}, "mean_interband_ε2_from_800_to_2500_nm": 22}, "structure": {"cell": {"a": 14.473, "b": 4.359, "c": 7.399, "beta": 120.85}, "sites": [["La", "4i", 0.1368, 0, 0.799], ["La", "4i", 0.3753, 0, 0.7059], ["Rh", "2a", 0, 0, 0], ["Ir", "4i", 0.2408, 0, 0.2404]], "relaxed_in": "r²SCAN", "starting_structure": "a calculated one from the Alexandria database"}, "ground_state": {"method": "r²SCAN", "program": "dft", "energy_above_hull_meV_per_atom": 11, "magnetic_order": "none"}, "notes_on_the_results": {"notes": ["The free electrons' plasma energy is 3.47 eV (3.6 at 15° from c, 3.5 along b and 3.3 at 16° from a). The mean ε₁ first rises through zero at 0.78 eV, but with an ε₂ of 23 that is too damped to count as a plasmon. The lowest zero that is sharp, or has little loss, is the plasmon at 11.02 eV.", "The mean ε₂ of the transitions between bands is already over 1 at 0.3 eV, the lowest energy that is looked at, so no onset is given. A clear window, in which it stays under 1 just above the plasmon, is looked for only where the plasmon lies under 5 eV.", "At 633 nm, depending on the polarisation, the reflectance runs from 42 to 49%, a contrast of 7 points.", "The absorption of a small sphere of it in water has no strong, clear peak between 0.5 and 5 eV, but rises to 67 μm² per μm³ by 5 eV. The sphere's plasmon needs ε₁ near −3.5 and a small ε₂.", "From 2.93 eV to 3.84 eV, ε₁ is negative for one polarisation and positive for another, and that is the widest of several such stretches. But to count as hyperbolic it has to be larger in size than ε₂ in both, and no such range is 0.05 eV wide. Within that stretch it comes nearest at 3.44 eV, where ε is −2.2 + 13i nearly perpendicular to the bc plane and 3.3 + 16i along b."]}, "run_times": {"this_property": ["r²SCAN single point with independent-particle optics (7 atoms, 288 k-points, 144-point k-mesh for the optics, 168 bands, k·p interpolation between the k-points): 3.0 min on 4 vCPUs (AMD EPYC)."]}}